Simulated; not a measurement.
{"series": "A surface atom desorbs with its end groups (the surface: bare GaP(110); the earlier steps: 1 × HX on one Ga; what leaves with it: X; the atom: Ga)", "what_changes": "the halogen X", "about": "These values are gathered from the members' own records, and the series may have further members that aren't given here. A pair of members is compared in the methods that have both. The methods disagree on it if two put it in opposite orders, each by more than any stated margin, and it's otherwise too close to tell if one is within that margin. Signs are counted likewise. A percentage is null where the mean size is within the margin. Agreement between methods doesn't show that they're right.", "quantities": [{"quantity": "the largest rise on the whole way from the reactants to the products, any desorption included, in eV", "methods_and_checks": ["Plane-wave PAW DFT on slabs in the DFT code, with no zero-point terms. A learned potential proposed the structures, r²SCAN+rVV10 converged them, and any other method is a single point on those. This sort of step hasn't been checked against measurements. Where 17 saddles from the same search were set against experiments, mostly for small molecules on silicon and metals, r²SCAN+rVV10's energy from the gas was off by 0.38 eV on average (70% of their mean size), and too low in 16. RPBE has no dispersion term, so can put a state that dispersion binds, as it does a large adsorbed molecule, far too high. The methods' agreement is therefore also counted without it."], "members": [{"member": "F", "note": "Its own record lists a doubt.", "r²SCAN+rVV10": 3.17, "HSE06-D3(BJ)": 3.39, "rev-vdW-DF2": 2.7, "RPBE": 2.7}, {"member": "Cl", "note": "Its own record lists a doubt.", "r²SCAN+rVV10": 3.31, "HSE06-D3(BJ)": 3.47, "rev-vdW-DF2": 2.69, "RPBE": 2.63}, {"member": "Br", "note": "Its own record lists a doubt.", "r²SCAN+rVV10": 3.33, "HSE06-D3(BJ)": 3.53, "rev-vdW-DF2": 2.65, "RPBE": 2.59}], "agreement": {"margin": 0.03, "all methods but RPBE": {"on_each_member's_sign": {"agree": 3, "disagree": 0}, "on_each_pair's_order": {"agree": 0, "disagree": 2, "too_close_to_tell": 1}}, "all methods": {"on_each_member's_sign": {"agree": 3, "disagree": 0}, "on_each_pair's_order": {"agree": 0, "disagree": 3}}, "HSE06-D3(BJ) against r²SCAN+rVV10": {"on_each_member's_sign": {"agree": 3, "disagree": 0}, "on_each_pair's_order": {"agree": 2, "disagree": 0, "too_close_to_tell": 1}, "mean_difference": 0.193, "mean_absolute_difference_as_percent_of_the_mean_size": 5.9, "mean_absolute_difference_in_changes_between_members_as_percent_of_their_mean_size": 37.5}, "rev-vdW-DF2 against r²SCAN+rVV10": {"on_each_member's_sign": {"agree": 3, "disagree": 0}, "on_each_pair's_order": {"agree": 0, "disagree": 1, "too_close_to_tell": 2}, "mean_difference": -0.59, "mean_absolute_difference_as_percent_of_the_mean_size": 18.0, "mean_absolute_difference_in_changes_between_members_as_percent_of_their_mean_size": 131.3}, "RPBE against r²SCAN+rVV10": {"on_each_member's_sign": {"agree": 3, "disagree": 0}, "on_each_pair's_order": {"agree": 0, "disagree": 2, "too_close_to_tell": 1}, "mean_difference": -0.63, "mean_absolute_difference_as_percent_of_the_mean_size": 19.3, "mean_absolute_difference_in_changes_between_members_as_percent_of_their_mean_size": 168.8}}}, {"quantity": "the reaction energy, in eV", "methods_and_checks": ["Plane-wave PAW DFT on slabs in the DFT code, with no zero-point terms. A learned potential proposed the structures, r²SCAN+rVV10 converged them, and any other method is a single point on those. This sort of step hasn't been checked against measurements. Where 17 saddles from the same search were set against experiments, mostly for small molecules on silicon and metals, r²SCAN+rVV10's energy from the gas was off by 0.38 eV on average (70% of their mean size), and too low in 16. RPBE has no dispersion term, so can put a state that dispersion binds, as it does a large adsorbed molecule, far too high. The methods' agreement is therefore also counted without it."], "members": [{"member": "F", "note": "Its own record lists a doubt.", "r²SCAN+rVV10": 3.17, "HSE06-D3(BJ)": 3.25, "rev-vdW-DF2": 2.36, "RPBE": 1.9}, {"member": "Cl", "note": "Its own record lists a doubt.", "r²SCAN+rVV10": 3.31, "HSE06-D3(BJ)": 3.47, "rev-vdW-DF2": 2.52, "RPBE": 1.91}, {"member": "Br", "note": "Its own record lists a doubt.", "r²SCAN+rVV10": 3.33, "HSE06-D3(BJ)": 3.53, "rev-vdW-DF2": 2.55, "RPBE": 1.89}], "agreement": {"margin": 0.03, "all methods but RPBE": {"on_each_member's_sign": {"agree": 3, "disagree": 0}, "on_each_pair's_order": {"agree": 2, "disagree": 0, "too_close_to_tell": 1}}, "all methods": {"on_each_member's_sign": {"agree": 3, "disagree": 0}, "on_each_pair's_order": {"agree": 0, "disagree": 0, "too_close_to_tell": 3}}, "HSE06-D3(BJ) against r²SCAN+rVV10": {"on_each_member's_sign": {"agree": 3, "disagree": 0}, "on_each_pair's_order": {"agree": 2, "disagree": 0, "too_close_to_tell": 1}, "mean_difference": 0.147, "mean_absolute_difference_as_percent_of_the_mean_size": 4.5, "mean_absolute_difference_in_changes_between_members_as_percent_of_their_mean_size": 75.0}, "rev-vdW-DF2 against r²SCAN+rVV10": {"on_each_member's_sign": {"agree": 3, "disagree": 0}, "on_each_pair's_order": {"agree": 2, "disagree": 0, "too_close_to_tell": 1}, "mean_difference": -0.793, "mean_absolute_difference_as_percent_of_the_mean_size": 24.3, "mean_absolute_difference_in_changes_between_members_as_percent_of_their_mean_size": 18.7}, "RPBE against r²SCAN+rVV10": {"on_each_member's_sign": {"agree": 3, "disagree": 0}, "on_each_pair's_order": {"agree": 0, "disagree": 0, "too_close_to_tell": 3}, "mean_difference": -1.37, "mean_absolute_difference_as_percent_of_the_mean_size": 41.9, "mean_absolute_difference_in_changes_between_members_as_percent_of_their_mean_size": 106.3}}}]}